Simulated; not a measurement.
{"formula": "BaTi2O5", "space_group": "Pnma", "property": "Seebeck coefficient against doping and temperature", "of": {"carriers": "electrons"}, "method": {"name": "Boltzmann equation at a constant relaxation time, on HSE06's bands with spin–orbit coupling, as our own script fitted them to its levels and r²SCAN's", "program": "The DFT code and BoltzTraP2 26.3.1", "known_error": "In our only tests with gaps over 1 eV in r²SCAN, on three oxides and TiCoSb, whose gaps reach 2.2 eV, it fell short of all 14 measured coefficients, typically by a third. Our checks add no k-points between the lines that a note describes, so a value can occasionally be off by several times what they show, above all where many bands cross near an edge, as in a supercell."}, "notes": ["Each mass is that of one parabolic band with as many electrons and the same conductivity or Seebeck coefficient.", "The values without an axis are for grains of all orientations side by side.", "While one sign of carrier conducts, the coefficient depends on how the relaxation time changes with energy, and not on its length. The second set of values has scattering in proportion to the density of states, which in doped crystals missed measurements by more, nearly always falling short, and sometimes had the wrong sign.", "The highest power factor is sought among the dopings of 10¹⁷ to 10²¹ per cm³ that give the coefficient the carriers' own sign, and leave the Fermi level within 0.5 eV of the gap.", "Doping only moves the Fermi level in the static crystal's bands, which is crude at 10²¹ per cm³. Phonon drag and polarons are left out, and whether the crystal can be so doped or so heated isn't calculated.", "The remaining notes are on the crystal's structure and ground state.", "In a wide-gap oxide of Ti, V, Nb, Ta, Mo or W, the gap in r²SCAN is typically 0 to 15% below the measured edge of absorption, by our tests."], "structure": {"cell": {"a": 10.304, "b": 3.919, "c": 10.913}, "sites": [["Ba", "4c", 0.05, 0.25, 0.177], ["Ti", "4c", 0.1468, 0.25, 0.5923], ["Ti", "4c", 0.2662, 0.25, 0.8974], ["O", "4c", 0.0996, 0.25, 0.9246], ["O", "4c", 0.1992, 0.25, 0.417], ["O", "4c", 0.2654, 0.25, 0.7201], ["O", "4c", 0.3258, 0.25, 0.0694], ["O", "4c", 0.4893, 0.25, 0.8508]], "relaxed_in": "r²SCAN", "starting_structure": "a calculated one from the Materials Project"}, "values": {"net_doping_per_cm3": [1e+18, 1e+19, 1e+20, 1e+21], "seebeck_coefficient_microvolt_per_K": {"300 K": [-606, -408, -217, null], "600 K": [-695, -497, -301, -122], "900 K": [-742, -544, -346, -158]}, "seebeck_coefficient_with_scattering_by_density_of_states_microvolt_per_K": {"300 K": [-554, -357, -169, null], "600 K": [-642, -444, -250, -84], "900 K": [-695, -497, -301, -121]}, "seebeck_coefficient_by_axis_microvolt_per_K": {"a": {"300 K": [-591, -393, -199, null], "600 K": [-662, -464, -267, null], "900 K": [-703, -505, -307, -117]}, "b": {"300 K": [-605, -408, -217, -74], "600 K": [-700, -502, -306, -132], "900 K": [-753, -554, -357, -171]}, "c": {"300 K": [-611, -413, -223, null], "600 K": [null, null, null, null], "900 K": [null, null, null, null]}}, "conductivity_over_relaxation_time_1e18_per_ohm_m_s": {"300 K": [0.014, 0.14, 1.4, 12], "600 K": [0.012, 0.12, 1.2, 11], "900 K": [0.011, 0.11, 1.1, 9.8]}, "conductivity_over_relaxation_time_by_axis_1e18_per_ohm_m_s": {"a": {"300 K": [0.0041, 0.04, 0.39, 2.4], "600 K": [0.003, 0.029, 0.28, 2.0], "900 K": [0.0022, 0.022, 0.21, 1.6]}, "b": {"300 K": [0.024, 0.24, 2.3, 20], "600 K": [0.021, 0.21, 2.1, 19], "900 K": [0.02, 0.2, 2.0, 18]}, "c": {"300 K": [0.014, 0.14, 1.4, null], "600 K": [null, null, null, null], "900 K": [null, null, null, null]}}, "fermi_level_above_the_conduction_band_bottom_eV": {"300 K": [-0.12, -0.06, 0.01, 0.13], "600 K": [-0.29, -0.17, -0.05, 0.11], "900 K": [-0.49, -0.31, -0.13, 0.09]}, "conductivity_mass_in_electron_masses": {"300 K": [2.0, 2.0, 2.1, 2.4], "600 K": [2.3, 2.3, 2.3, 2.6], "900 K": [2.6, 2.6, 2.6, 2.9]}, "seebeck_mass_in_electron_masses": {"300 K": [2.4, 2.4, 2.4, null], "600 K": [2.4, 2.4, 2.4, 2.3], "900 K": [2.3, 2.3, 2.3, 2.2]}, "highest_power_factor_over_relaxation_time_1e10_W_per_m_K2_s": {"300 K": null, "600 K": 17, "900 K": 24}, "doping_at_that_power_factor_per_cm3": {"300 K": null, "600 K": 6e+20, "900 K": 9e+20}, "seebeck_coefficient_at_that_power_factor_microvolt_per_K": {"300 K": null, "600 K": -160, "900 K": -169}, "gap_of_these_bands_eV": 4.53}, "ground_state": {"method": "r²SCAN", "program": "dft", "energy_above_hull_meV_per_atom": 1, "magnetic_order": "none"}, "notes_on_the_results": {"notes": ["The bands are r²SCAN's, corrected by a fit to HSE06's own levels at 38 k-points. Near the edges the fit misses a point that is left out of it by about 2 meV, on average.", "The bands have a gap of 4.53 eV, against a gap of 3.30 eV in r²SCAN with spin–orbit coupling.", "Within 0.3 eV of their bottom, the conduction bands have minima at Γ (one valley), at the zone-boundary point k = (0.5, 0, 0) (one valley, 0.06 eV higher) and at the zone-boundary point k = (0.5, 0, 0.5) (one valley, 0.22 eV higher). Here k is in the reciprocal axes of the conventional cell. Valleys with a barrier of under 15 meV between them count as one. Where two bands cross, the interpolation can make the crossing look like a valley.", "The sums count the calculated bands' states within 1.2 eV of the band edges, with BoltzTraP2's limit on the Fermi function's argument (fd._FD_XMAX) set to 60. For the second set, our script finds the mean squared velocity at each energy in bins of 0.005 meV, on up to eight randomly shifted k-meshes.", "BoltzTraP2 interpolated the bands from 217 k-points that symmetry leaves distinct, and misses further points near the edges by about 2 meV. The crystal's lattice planes lie up to 10.9 Å apart, so each k-point near a band edge was put on a line of 12 across the zone, at right angles to those planes. As a check, the sums were repeated with lines of half as many, and with a Fourier series that is smoother from one line to the next, each time with other random shifts. That changes the given tables of Seebeck coefficients and conductivities by 5% or less, with a coefficient's size taken as at least 86 μV/K and at most 500. Any that it changes by over 5%, or doesn't give, is null, as is an axis's coefficient wherever its conductivity is. So is any mass or power factor that rests on one, or itself changes by over 10%, or whose best doping isn't settled."]}, "run_times": {"this_property": ["r²SCAN+SOC single point with band energies, 8 runs (32 atoms, 24 k-points): from 26 s (bands at 8 k-points) to 4.2 min (bands at 41 k-points) on 16 vCPUs, summing to 15 min.", "Gaussian-process model of a hybrid's correction to the bands, 3 runs: 1 to 2 s each on 4 vCPUs (AMD EPYC), summing to 5 s.", "HSE06+SOC single point with band energies, 5 runs (32 atoms, 12 k-points, bands at 6 k-points, light settings): 3.0 to 3.8 min each on 32 vCPUs (AMD EPYC), summing to 18 min.", "BoltzTraP2, band interpolation and Boltzmann transport, 3 runs (32 atoms, 30 bands): from 32 s to 43 s (both of those: 217 irreducible k-points) on 4 vCPUs (Intel Xeon), summing to 1.9 min.", "BoltzTraP2, band interpolation and search for valleys (32 atoms, 30 bands, 98 irreducible k-points): 3 s on 4 vCPUs (Intel Xeon).", "Together these used 13 vCPU-hours."]}}